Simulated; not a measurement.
{"formula": "Ca3Ni7Sn2", "space_group": "R-3m", "property": "orbital make-up of the electronic states", "method": {"name": "r²SCAN, with Löwdin's projections of the states", "program": "our DFT code", "known_error": "In our tests on 61 crystals, our DFT code and VASP agreed within 0.05 eV on a centre and 1 point on a share nine times in ten, but another choice of orbitals often changes a share by 10 to 60% of itself, and typically moves a centre by 0.1 eV, or by 0.3 for an early metal's d and 0.7 for a metal's p."}, "notes": ["Our DFT code projects the states on free atoms' orbitals, made orthogonal by Löwdin's method, and our own script averages over energy, so counts and shares are approximate.", "A shell's centre is the mean energy of the middle 80% of its filled states, over all its element's atoms, and its marks are the means around their 10% and 90% points. Its count includes its share of the bonds, so a formally empty shell has one too.", "Energies are from the Fermi level, and states are counted down to −12 eV, or −17 for Sn 5s and Sn 5p. A shell may have gaps between its marks, so its centre is a mean and needn't be a level. Weight in a distant band can pull a mark far out, and the centre too.", "Densities of states are of both spins, and are converged to about 5%, except beside narrow peaks and in dips. Those at the Fermi level are averaged over about 0.1 eV, so beside a steep edge they take in its tail.", "The rest of the states lies in shells that aren't named, such as most elements' outer s, or in no orbital, as between the atoms. Most metals' empty p shells aren't projected on, so their neighbours' counts and shares take in part of that weight.", "The empty d shell of Ca is projected on for the shares, and not for the counts.", "The d shell of Ca is wide enough to take in part of the neighbours' states, so its weight at the Fermi level can be too high.", "These states are calculated without spin–orbit coupling, which would split Sn 5p."], "values": {"filled_shells": {"Ni 3d": {"electrons_per_atom": 9.0, "centre_eV": -1.68, "lower_mark_eV": -2.9, "upper_mark_eV": -0.7}, "Sn 5s": {"electrons_per_atom": 1.5, "centre_eV": -8.15, "lower_mark_eV": -10.5, "upper_mark_eV": -2.7}, "Sn 5p": {"electrons_per_atom": 3.2, "centre_eV": -3.86, "lower_mark_eV": -7.1, "upper_mark_eV": -1.0}}, "states_at_the_fermi_level_per_eV_per_atom": 0.51, "mean_states_per_eV_per_atom_in_ranges_from_the_fermi_level": {"−1.5 to 0 eV": 1.74, "−0.3 to 0 eV": 0.62, "0 to 0.3 eV": 0.55, "0 to 1.5 eV": 0.52}, "shares_at_the_fermi_level_percent": {"Ni 3d": 65, "Sn 5p": 11, "Ca 3d": 8, "Sn 5s": 1, "the rest": 16}, "states_at_the_fermi_level_per_eV_per_atom_of_its_element": {"Ca 3d": 0.16, "Ni 3d": 0.57, "Sn 5s": 0.026, "Sn 5p": 0.32}}, "structure": {"cell": {"a": 5.36, "c": 23.872}, "sites": [["Ca", "3a", 0, 0, 0], ["Ca", "6c", 0, 0, 0.1415], ["Ni", "3b", 0, 0, 0.5], ["Ni", "18h", 0.1582, 0.8418, 0.4186], ["Sn", "6c", 0, 0, 0.3295]], "relaxed_in": "r²SCAN", "starting_structure": "a calculated one from the Alexandria database"}, "ground_state": {"method": "r²SCAN", "program": "our DFT code", "energy_above_hull_meV_per_atom": 154, "magnetic_order": "none"}, "notes_on_the_results": {"notes": ["Within 1.5 eV of the Fermi level the density of states, per eV and atom and averaged over about 0.1 eV, is highest (3.21) at −1.10 eV. It stays above half of that from −2.38 to −0.83 eV, which reaches beyond those 1.5 eV. Within 1.5 eV of the Fermi level it is lowest (0.41) at +0.75 eV."]}, "run_times": {"this_property": ["Our DFT code, r²SCAN single point with density of states, 2 runs (12 atoms, 8×8×8 k-mesh, 15×15×15 k-mesh for the density of states): 68 to 99 s each on 16 vCPUs (Intel Xeon).", "Of these, the runs added for the analysis of the shells (methods run: r²SCAN) used 18 vCPU-minutes.", "Of these, the runs added for the analysis of the Fermi level (methods run: r²SCAN) used 26 vCPU-minutes.", "A calculation may also rest on runs that weren't added for it."]}}